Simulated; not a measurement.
{"formula": "V4FeRh", "space_group": "P4/mmm", "property": "magnetocrystalline anisotropy and orbital moments", "method": {"name": "r²SCAN with spin–orbit coupling, in the projected form, by second variation, summed by tetrahedra", "program": "dft", "known_error": "On 20 ferromagnetic metals in our tests, given their measured structures and orders, it had the measured easy direction for 16 and the anisotropy constant within a factor of two for 10, but another order can reverse its sign. r²SCAN has no unique form for spins that can tilt. On 60 random magnets with small cells, in the DFT code but with smearing, older PAW data and coarser k-meshes, the spin–orbit part in its multicollinear form, which we trust less, differed from the projected form's by a median of 21%, and had the other sign for 6. In the projected form, second variation came within 10% of self-consistent runs for 56 of the 58 of those that had both."}, "notes": ["The anisotropy is for 0 K, and includes the dipolar energy. We haven't tested the orbital moments against measurements.", "The remaining notes are on the crystal's structure and ground state.", "r²SCAN puts the magnetic metals Cr, Fe and Co too low in energy beside many of their compounds, so one that has been made can seem unstable, most of all where that element is among its competing phases.", "r²SCAN can give a metal moments that are too large, or that the real one lacks, and can choose the wrong order."], "structure": {"cell": {"a": 2.97, "c": 8.973}, "sites": [["V", "2g", 0, 0, 0.3257], ["V", "2h", 0.5, 0.5, 0.1614], ["Fe", "1a", 0, 0, 0], ["Rh", "1d", 0.5, 0.5, 0.5]], "relaxed_in": "r²SCAN", "starting_structure": "a calculated one from the Alexandria database"}, "values": {"anisotropy_constant_MJ_per_m3": -0.33, "anisotropy_energy_meV_per_magnetic_atom": -0.032, "easy_plane_at_right_angles_to": "c", "direction_is_clear_of_the_k_point_error": true, "spin_magnetisation_T": 0.17, "orbital_moments_μB": {"spins along c": {"V1": -0.007, "V2": -0.019, "Fe": 0.038, "Rh": -0.015}, "spins along a": {"V1": -0.004, "V2": -0.019, "Fe": 0.04, "Rh": -0.008}}}, "ground_state": {"method": "r²SCAN", "program": "dft", "energy_above_hull_meV_per_atom": 71, "magnetic_order": "ferrimagnetic"}, "notes_on_the_results": {"notes": ["In the calculated order, spins are opposed in all of the Fe–V2 pairs at 2.55 Å and in all of the V1–V2 pairs at 2.57 Å. An element's sites are numbered as they come in the structure. The real crystal's pattern can be another.", "Spin–orbit coupling is added to the collinear state by second variation. In r²SCAN the spin moments within atomic spheres are V1 0.84, V2 −1.25, Fe 2.37 μB. The magnetic atoms are taken to be those of V1, V2 and Fe.", "The spins lie in the plane at right angles to c. Along c they cost 0.0325 meV per magnetic atom more, so K = −0.329 MJ/m³, to within about 0.024 from the k-points and how they are summed.", "In meV per magnetic atom, the energy along a less that along c is made of −0.0264 from spin–orbit coupling in second variation with smearing, −0.0047 from removing the smearing and −0.0014 from the dipolar fields between the atoms (without a sample's shape). Half the change in each element's spin–orbit energy is V +0.0058, Fe −0.0011, Rh −0.0311. That splits what two elements cause together equally between them, and would add up to the first part if second order were exact.", "Orbital moments are means over a site's atoms, projected on orthogonalised (Löwdin) atomic orbitals, in second variation, and positive where parallel to the atom's spin.", "The anisotropy field 2|K|/M would be 4.9 T, but no field, magnetic hardness or energy product is given as a value where μ₀M is under 0.2 T.", "The dipolar part is summed over the spin density of the run without spin–orbit coupling. It leaves out each atom's field on itself, taking an atom to be all the points that lie nearest to it. With touching spheres as the atoms, it would be −0.0009 meV per magnetic atom, in place of −0.0014.", "In its projected form, r²SCAN sees the spin density only along the direction that is being tested, so a tilt of the spins away from that direction has no exchange field.", "The finest k-mesh has 3,888 points. The directions' energies are summed on it by tetrahedra, which have no smearing but converge more slowly with the k-mesh. The density, the spin and orbital moments and the elements' shares have a Gaussian smearing of 0.1 eV. The PAW data and the cutoff, of 561 eV, are the defaults of the DFT code."]}, "run_times": {"this_property": ["r²SCAN single point (6 atoms, 486 k-points, spin-polarised): 28 s on 4 vCPUs (Intel Xeon).", "NumPy and SciPy, dipolar sum over the spin density: 4 s on 4 vCPUs (Intel Xeon).", "r²SCAN single point with force-theorem magnetic anisotropy, continued from the converged state (6 atoms, 486 k-points, 3,888-point k-mesh for the non-self-consistent bands, spin-polarised): 3.5 min on 4 vCPUs (Intel Xeon).", "Together these used 16 vCPU-minutes."]}}